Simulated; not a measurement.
{"material": "amorphous Hf₇₃Ti₂₇ oxide", "family": "amorphous high-κ oxides", "design": {"base": "Hf", "second": "Ti", "second_percent": 27, "third": null, "third_percent": 0, "fourth": null, "fourth_percent": 0, "nitrogen": 0}, "nominal_atomic_percent": {"Hf": 24.33, "O": 66.67, "Ti": 9.0}, "method": "One cell of this glass, which learned potentials quenched from the melt and DFT then relaxed. One cell's values scatter about the glass's. Springs kept the hot anions from pairing. So fast a quench leaves more disorder than a real glass has, and the composition may really crystallise or unmix. VASP then calculated the cells in r²SCAN+rVV10 at one k-point, without spin. A cell counts as relaxed if no force is over 0.15 eV/Å. A learned potential proposes how the ions follow a strain or a field, and directions in which it slides are pinned. That can leave one cell's modulus a fifth too high. The moduli are Voigt's averages, an upper bound. Neighbours are counted within 1.32 times the cation's usual distance to its three nearest anions, and their means are over the cations. The mean bond length averages each kind of bond's median. The formation energy is from the elements' crystals and molecules, whose runs had their own cutoff and k-meshes, with no correction. The electrons' responses are plain r²SCAN's. The spectrum is of independent electrons on a finer mesh, with the empty bands raised by HSE06's shift. Tauc's line is fitted where α is 30,000 to 200,000 per cm, and no gap is given where it ends well below the cells' lowest transitions. The index is at 633 nm, from ε∞ in a finite field, with that spectrum's dispersion.", "check_against_measurements": {"summary": "Against measurements on dense films and bulk glasses of oxides and oxynitrides, this method's mean error, and its root-mean-square error in a change, were: density 1% low and 5% (45 cases); Young's modulus 18% low and 21% (29 cases); index 1% high and 3% (34 cases); dielectric constant κ 3% low and 37% (76 cases); Tauc gap 13% low and 23% (31 cases, and 1 with no value). Over amorphous materials of all sorts, they were 1% high and 2% for 50 bond lengths, and 1% high and 13% for 53 coordination numbers. No formation energy or thermal conductivity was compared.", "properties": {"density": {"bar": "met", "least_change_taken_as_resolved": "12%"}, "Young's modulus": {"bar": "missed, with an error in a change of 21% (23% among films), against a bar of 11% and 64% for predicting no change", "least_change_taken_as_resolved": "26%"}, "refractive index": {"bar": "missed, with an error in a change of 4.1% among films, against a bar of 3.5% and 19% for predicting no change", "least_change_taken_as_resolved": "7%"}, "dielectric constant κ": {"bar": "missed, with an error in a change of 37% (45% among films), against a bar of 15% and 90% for predicting no change", "least_change_taken_as_resolved": "57%"}, "Tauc gap": {"bar": "missed, with an error in a change of 23%, against a bar of 9% and 39% for predicting no change", "least_change_taken_as_resolved": "26%"}, "mean bond length": {"bar": "missed, with an error in a change of 2.7% among films, against a bar of 2% and 22% for predicting no change", "least_change_taken_as_resolved": "4%"}, "mean coordination number": {"bar": "missed, with an error in a change of 13% (15% among films), against a bar of 10% and 69% for predicting no change", "least_change_taken_as_resolved": "17%"}}}, "atoms_in_the_cell": {"Hf": 25, "O": 68, "Ti": 9}, "density_g_per_cm3": 8.372, "youngs_modulus_gpa": 148.329, "mean_coordination": 6.382, "mean_bond_length_angstrom": 2.079, "formation_energy_ev_per_atom": -3.631, "static_dielectric_constant": 24.989, "refractive_index": 2.202, "tauc_gap_ev": 4.31, "bulk_modulus_gpa": 133.211, "shear_modulus_gpa": 56.424, "electronic_dielectric_constant": 4.669, "hse06_gap_between_levels_at_gamma_ev": 4.432, "failures": [], "structure_from_the_learned_potential": {"cubic_cell_side_angstrom": 10.64, "positions_angstrom": {"Hf": [[4.766, 4.416, 1.805], [7.811, 0.485, 6.306], [0.43, 5.2, 9.453], [0.678, 10.096, 6.29], [7.663, 10.121, 9.559], [6.312, 8.928, 3.494], [0.305, 2.455, 1.146], [9.54, 7.895, 8.135], [9.068, 6.734, 3.91], [5.71, 7.117, 0.283], [2.543, 7.762, 0.402], [1.187, 6.775, 5.886], [8.161, 4.247, 1.528], [2.996, 3.172, 9.604], [1.137, 9.613, 3.0], [4.069, 6.069, 8.184], [6.27, 5.353, 5.027], [6.137, 2.223, 10.102], [5.813, 1.868, 3.791], [9.916, 1.716, 4.122], [3.796, 10.322, 9.001], [7.643, 4.971, 8.634], [9.83, 7.7, 0.946], [2.6, 1.872, 3.809], [4.948, 2.619, 6.905]], "O": [[7.677, 0.895, 0.434], [7.492, 4.719, 6.607], [2.915, 7.33, 6.968], [10.439, 7.994, 3.002], [6.459, 5.508, 1.254], [8.965, 6.137, 1.983], [2.348, 6.387, 4.215], [8.452, 1.153, 8.209], [10.285, 8.23, 6.172], [1.771, 4.928, 6.47], [6.913, 8.472, 10.304], [0.772, 6.672, 0.32], [2.058, 3.209, 0.669], [5.444, 6.489, 6.495], [7.638, 3.661, 10.306], [8.117, 4.795, 4.11], [4.096, 7.381, 9.744], [0.403, 6.577, 7.952], [9.106, 6.267, 9.658], [4.758, 3.748, 10.506], [1.108, 0.53, 4.496], [9.547, 0.057, 5.416], [6.908, 9.472, 5.407], [10.123, 5.763, 5.258], [7.793, 1.006, 3.775], [4.538, 8.355, 4.547], [9.162, 2.695, 2.352], [5.377, 7.912, 2.137], [9.494, 3.944, 7.944], [0.133, 3.217, 5.374], [2.499, 5.329, 9.449], [0.039, 9.736, 8.175], [2.696, 8.427, 2.382], [7.855, 9.408, 7.643], [0.799, 9.184, 0.902], [6.459, 3.124, 2.202], [4.585, 1.396, 0.641], [5.952, 1.169, 5.862], [7.234, 7.228, 4.554], [5.946, 5.883, 9.134], [2.188, 0.729, 9.765], [9.423, 8.981, 10.051], [5.038, 8.946, 7.391], [4.209, 0.589, 3.802], [6.39, 3.055, 8.244], [4.028, 3.013, 3.021], [8.494, 2.433, 5.615], [2.949, 2.403, 5.794], [3.634, 6.167, 1.415], [3.93, 4.135, 7.763], [1.838, 8.821, 5.048], [10.109, 4.082, 0.353], [10.391, 1.263, 10.134], [1.152, 3.324, 8.627], [2.311, 0.496, 2.15], [2.133, 8.899, 9.362], [3.981, 9.513, 0.336], [10.067, 0.301, 2.442], [5.561, 3.486, 5.11], [5.876, 0.288, 9.21], [0.454, 1.444, 7.202], [8.099, 9.038, 2.34], [0.913, 2.651, 3.061], [4.947, 5.608, 3.554], [2.77, 10.206, 7.052], [4.015, 1.704, 8.488], [6.055, 0.02, 2.409], [7.876, 6.979, 7.465]], "Ti": [[6.6, 8.112, 6.666], [0.824, 10.14, 9.839], [3.581, 8.817, 6.137], [1.496, 3.226, 6.623], [9.057, 4.14, 5.83], [4.146, 0.09, 1.691], [8.162, 0.24, 2.125], [3.686, 7.021, 3.279], [10.032, 2.108, 8.476]]}}, "structure_relaxed_by_dft": {"cubic_cell_side_angstrom": 10.586, "positions_angstrom": {"Hf": [[4.739, 4.345, 1.733], [7.739, 0.501, 6.307], [0.418, 5.241, 9.512], [0.697, 10.061, 6.246], [7.701, 10.005, 9.565], [6.361, 8.987, 3.415], [0.312, 2.406, 1.213], [9.496, 7.834, 8.039], [9.042, 6.668, 3.912], [5.701, 7.071, 0.259], [2.488, 7.596, 0.269], [1.227, 6.751, 5.824], [8.104, 4.213, 1.519], [3.007, 2.709, 9.659], [1.123, 9.546, 2.944], [3.968, 6.025, 8.156], [6.249, 5.337, 4.953], [6.097, 2.138, 9.935], [5.729, 1.851, 3.807], [9.874, 1.732, 4.17], [3.856, 10.023, 8.917], [7.569, 4.927, 8.59], [9.617, 7.744, 0.978], [2.55, 1.897, 3.838], [4.855, 2.643, 6.874]], "O": [[7.651, 0.937, 0.386], [7.482, 4.742, 6.55], [2.915, 7.361, 6.905], [10.328, 7.989, 3.01], [6.424, 5.434, 1.186], [8.848, 6.127, 1.976], [2.391, 6.354, 4.162], [8.38, 1.15, 8.236], [10.241, 8.183, 6.094], [1.936, 4.969, 6.457], [7.177, 8.256, 10.421], [0.633, 6.656, 0.448], [2.059, 3.205, 0.716], [5.379, 6.436, 6.437], [7.57, 3.6, 10.244], [8.097, 4.753, 4.065], [4.226, 7.609, 9.511], [0.362, 6.482, 7.864], [9.044, 6.2, 9.578], [4.722, 3.635, 10.408], [1.092, 0.544, 4.477], [9.497, 0.1, 5.445], [6.913, 9.442, 5.356], [10.133, 5.687, 5.228], [7.699, 0.961, 3.818], [4.563, 8.335, 4.454], [9.031, 2.554, 2.328], [5.439, 7.898, 2.109], [9.441, 3.905, 7.92], [0.197, 3.19, 5.461], [2.412, 5.827, 9.486], [0.002, 9.708, 8.08], [2.618, 8.303, 2.316], [7.783, 9.364, 7.62], [0.747, 9.176, 0.885], [6.412, 3.103, 2.23], [4.417, 1.4, 0.512], [5.882, 1.174, 5.867], [7.216, 7.219, 4.52], [5.836, 5.786, 9.089], [2.245, 0.688, 9.604], [9.487, 8.942, 9.917], [5.011, 8.978, 7.267], [4.116, 0.564, 3.851], [6.37, 3.082, 8.14], [3.998, 2.969, 3.002], [8.449, 2.438, 5.605], [2.939, 2.4, 5.816], [3.744, 6.177, 1.28], [3.725, 3.975, 7.966], [1.83, 8.787, 4.966], [10.034, 4.03, 0.42], [10.392, 1.239, 10.126], [1.224, 3.394, 8.706], [2.246, 0.57, 2.124], [2.052, 8.796, 9.252], [3.836, 9.447, 0.389], [10.068, 0.363, 2.44], [5.496, 3.499, 5.114], [5.852, 0.002, 9.349], [0.492, 1.47, 7.257], [8.109, 9.157, 2.246], [0.859, 2.728, 3.118], [4.937, 5.558, 3.469], [2.74, 10.16, 6.984], [4.26, 1.493, 8.44], [5.947, 0.122, 2.357], [7.791, 6.951, 7.425]], "Ti": [[6.553, 8.065, 6.585], [0.795, 10.054, 9.755], [3.56, 8.822, 6.006], [1.566, 3.292, 6.718], [9.057, 4.129, 5.864], [4.055, 0.123, 1.658], [8.173, 0.45, 2.105], [3.72, 7.019, 3.204], [9.972, 2.105, 8.489]]}}, "run_times": ["melt and quench on the learned potential PET-MAD-S 1.6 (with VASP's single points, to correct its pressure), 6 runs (99 to 102 atoms): 3,686 to 6,830 s each on 4 vCPUs (AMD EPYC, Intel Xeon).", "r²SCAN+rVV10 relaxation in VASP, 6 runs (99 to 102 atoms): 587 to 1,866 s each on 16 vCPUs (AMD EPYC, Intel Xeon).", "r²SCAN response to a field in VASP, 4 runs (99 to 102 atoms): 897 to 2,045 s each on 16 vCPUs (AMD EPYC, Intel Xeon).", "r²SCAN+rVV10 force constants in VASP, 4 runs (99 to 102 atoms): 609 to 1,756 s each on 16 vCPUs (AMD EPYC, Intel Xeon).", "r²SCAN+rVV10 elastic constants in VASP, 6 runs (99 to 102 atoms): 1,024 to 3,568 s each on 16 vCPUs (AMD EPYC, Intel Xeon).", "HSE06 levels in VASP, 4 runs (99 to 102 atoms): 161 to 461 s each on 16 vCPUs (AMD EPYC, Intel Xeon).", "r²SCAN optical spectrum in VASP, 4 runs (99 to 102 atoms): 556 to 1,023 s each on 16 vCPUs (AMD EPYC, Intel Xeon)."]}